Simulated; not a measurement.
{"material": "amorphous SiO₂/largely crystalline HfO₂ with an oxide layer of 75% Ba and 25% Ag", "family": "dipole layers between amorphous silica and largely crystalline hafnia", "design": {"dopant": "Ba", "codopant": "Ag", "share": 25}, "added_cations_1e14_per_cm2": {"Ag": 1.81, "Ba": 5.44}, "method": "Learned potentials made this structure. NEP89 quenched the two films, and PET-MAD relaxed them, and then, with every mass set to 25 u, melted the middle of the stack at 5000 K, held it at 3200 K for 4.5 ps, cooled it to 1400 K in 9 ps and then to 100 K, and relaxed it. r²SCAN at 500 eV (PAW, Γ point, dipole correction) then relaxed it for up to 12 steps, towards 0.12 eV/Å. Atoms tagged 0 stayed where the potentials put them, and those tagged 2 moved as one body. The undoped stacks' and crystalline oxides' values were calculated beforehand in the DFT code, with the same PAW files. A threshold shift is the vacuum step of a blank, which is the same stack with a layer of HfO₂, less this stack's.", "check_against_measurements": "This method missed its check: for six elements, differences between mean shifts were 0.32 V off, where 0.25 was allowed and predicting no change gives 0.44. That supports a large change's direction, and not its size. The other quantities are unchecked. No measured shift was compared for Ag. No measured shift was compared for Ba.", "limits": "There is no silicon channel, gate metal or fixed charge, and the layer was put at the interface by hand. The potentials have no explicit long-range electrostatics. PET-MAD's energies favour large dipoles more than r²SCAN's do, so it probably exaggerates differences between layers. The slab's free faces can set its gap. The melt's height is fixed by an assumed volume for each oxide, which the added thickness mostly repeats.", "note": "This is one small glass. Its step scatters from glass to glass by 0.6 to 1.2 V, depending on the layer, so only the mean of many is a prediction. A state's shares are as the DFT code divides it among the atoms, and another division would give other shares.", "zero_of_the_shifts": "The blank only adds HfO₂ to HfO₂, which should shift nothing, yet its vacuum step lies 0.26 ± 0.05 V from that of the stack with no layer, for an unknown cause. So the zero of these shifts is unsure by about that much, and those from the blank were mostly more negative than the measured ones.", "threshold_shift_of_all_cells_V": {"mean": -1.365, "standard_error": 0.095, "cells": 126, "mean_from_the_stack_with_no_layer": -1.102}, "r2SCAN": {"vacuum_step_hafnia_less_silica_eV": -0.929, "slab_gap_eV": 3.88, "highest_filled_state_shares": {"Si": 0.01, "O": 0.66, "Hf": 0.03, "Ag": 0.3, "Ba": 0.01}, "lowest_empty_state_shares": {"Si": 0.01, "O": 0.5, "Hf": 0.14, "Ag": 0.26, "Ba": 0.1}, "threshold_shift_V": -0.544, "largest_force_left_eV_per_angstrom": 0.052, "dopants": {"Ag": {"effective_coordination_number": 4.27, "oxygen_bond_angstrom": 2.38, "share_of_its_oxygens_on_Si": 0.0, "share_of_its_oxygens_on_Hf": 1.0}, "Ba": {"effective_coordination_number": 5.36, "oxygen_bond_angstrom": 2.711, "share_of_its_oxygens_on_Si": 0.77, "share_of_its_oxygens_on_Hf": 0.38}}, "Si_O_Si_bridges": 42, "oxygens_on_one_Si": 12, "O_O_bonds": 0}, "structure_from_the_learned_potentials": {"cell_angstrom": [10.5, 10.5, 29.0], "elements": "Si Si O O O O O Si O O Si O O O Si O O O Si O O Si Si O O O O Si O O O O Si O Si O Si O Si O O O O O Si O Si Si Si O O Si Si O O O O O O Si O O O O O Si O Si Si O Si O O O O Hf O Hf Hf Hf O O O O O O Hf Hf Hf O O O Hf Hf Hf O O O O O Hf O O O O Hf Hf O O Hf O Hf O O O Hf Hf O O O Hf Hf O O Hf O Hf Hf O Hf O Hf O O O O O O O O O O O O O Ag O Ba Ba O Ba O Ag O Ba Ba O Ba O", "tags": "000111010100000011001001000110110001111011011111100000000101101100010110222122122112112112122112112122221111222212121212121111222122111111112222111111111111111", "positions_angstrom": [[7.484, 8.54, 6.044], [7.099, 0.85, 6.033], [1.597, 6.34, 5.702], [5.186, 0.6, 12.284], [4.302, 6.581, 10.41], [7.759, 8.225, 10.339], [4.735, 9.194, 8.711], [3.688, 7.826, 11.229], [6.748, 2.186, 5.166], [7.761, 1.511, 13.555], [2.865, 2.581, 6.169], [6.34, 3.605, 7.277], [8.898, 7.745, 6.091], [1.711, 3.65, 5.732], [1.023, 4.974, 6.344], [5.766, 0.5, 6.932], [0.862, 5.7, 13.192], [6.388, 4.931, 9.641], [5.43, 6.338, 5.808], [4.28, 2.982, 5.529], [7.093, 9.461, 13.314], [6.027, 9.98, 8.183], [9.657, 0.68, 7.863], [10.367, 7.836, 12.021], [5.428, 6.012, 7.423], [2.886, 7.628, 7.659], [1.308, 4.886, 7.946], [1.122, 5.466, 14.829], [1.2, 6.197, 10.418], [9.919, 5.189, 6.152], [6.796, 0.152, 9.44], [1.72, 3.954, 14.919], [6.574, 5.019, 8.06], [10.076, 2.051, 8.657], [5.82, 3.424, 5.736], [9.717, 2.557, 11.273], [5.433, 9.682, 13.083], [3.41, 2.436, 13.097], [1.035, 6.776, 11.969], [6.456, 7.503, 5.378], [1.523, 3.046, 9.969], [9.871, 4.593, 9.565], [7.07, 8.876, 7.592], [2.537, 7.423, 12.314], [8.336, 0.112, 13.061], [3.541, 1.578, 10.456], [5.003, 5.118, 10.58], [3.624, 1.195, 12.109], [8.046, 9.727, 10.033], [3.097, 2.569, 7.769], [2.08, 8.963, 5.573], [1.762, 10.338, 6.403], [2.645, 7.499, 6.054], [8.332, 1.097, 7.053], [2.472, 10.2, 7.847], [7.482, 9.965, 5.232], [10.321, 6.966, 8.102], [2.779, 8.716, 10.145], [4.007, 6.961, 5.365], [0.445, 5.729, 9.06], [2.661, 10.487, 12.531], [2.395, 1.121, 5.648], [9.343, 10.053, 9.014], [3.995, 4.047, 9.849], [0.201, 0.15, 6.732], [9.241, 6.435, 6.981], [7.943, 5.784, 7.672], [10.383, 3.055, 9.93], [3.154, 8.936, 8.581], [8.405, 0.075, 11.397], [3.033, 2.808, 9.44], [5.884, 4.93, 5.08], [5.541, 4.162, 21.903], [5.543, 7.662, 21.897], [8.068, 0.668, 22.098], [0.639, 7.657, 19.652], [8.065, 7.667, 22.094], [4.284, 0.662, 23.481], [8.022, 2.815, 18.475], [9.534, 4.164, 23.493], [2.814, 7.659, 22.088], [1.915, 7.389, 18.156], [7.196, 7.698, 17.747], [0.294, 0.675, 21.899], [4.236, 4.674, 16.383], [9.428, 4.316, 18.459], [4.286, 4.16, 23.486], [6.364, 4.255, 16.124], [8.86, 6.61, 16.736], [5.574, 2.414, 23.86], [7.951, 2.968, 16.439], [0.29, 4.162, 21.91], [9.534, 7.665, 23.482], [0.433, 3.94, 19.648], [2.82, 5.632, 17.567], [3.135, 2.408, 23.915], [9.484, 9.23, 19.712], [1.871, 3.974, 18.17], [0.326, 9.417, 23.844], [6.991, 0.989, 18.201], [1.702, 9.413, 22.376], [0.292, 7.661, 21.899], [2.818, 0.665, 22.09], [3.135, 9.41, 23.902], [9.479, 6.915, 18.733], [5.733, 0.808, 19.717], [5.404, 4.428, 19.79], [7.371, 5.846, 15.574], [8.384, 5.92, 23.914], [9.538, 0.666, 23.484], [5.545, 0.672, 21.901], [1.698, 2.412, 22.389], [4.127, 5.763, 19.081], [5.574, 9.413, 23.848], [4.052, 0.14, 18.878], [6.95, 5.915, 22.386], [2.85, 1.718, 18.409], [8.066, 4.165, 22.106], [1.212, 5.794, 20.266], [3.136, 5.915, 23.912], [7.754, 7.772, 19.578], [6.953, 9.417, 22.385], [2.15, 6.46, 15.59], [4.786, 9.53, 14.526], [0.11, 0.416, 19.835], [6.513, 4.222, 18.167], [4.283, 7.66, 23.476], [1.698, 5.909, 22.388], [8.387, 9.416, 23.912], [3.604, 3.102, 15.027], [0.325, 5.917, 23.86], [6.95, 2.416, 22.391], [4.394, 2.669, 19.379], [9.27, 8.333, 15.994], [1.56, 9.402, 20.298], [1.585, 2.219, 20.176], [6.808, 2.584, 20.27], [1.07, 0.614, 18.059], [6.88, 6.013, 20.274], [6.676, 9.445, 20.216], [8.386, 2.415, 23.92], [5.574, 5.914, 23.853], [0.326, 2.412, 23.863], [2.815, 4.161, 22.104], [5.621, 4.859, 12.007], [4.055, 8.261, 19.818], [9.796, 10.378, 13.651], [7.819, 6.914, 12.372], [2.287, 9.03, 14.711], [4.927, 8.505, 12.036], [9.801, 2.63, 14.669], [10.168, 5.493, 15.561], [10.471, 9.656, 17.022], [5.565, 3.127, 14.76], [0.578, 10.315, 11.235], [6.915, 2.575, 11.434], [9.542, 2.098, 19.648], [6.841, 9.807, 16.249], [3.243, 1.803, 16.447]]}, "structure_after_r2SCAN": {"cell_angstrom": [10.5, 10.5, 29.0], "elements": "Si Si O O O O O Si O O Si O O O Si O O O Si O O Si Si O O O O Si O O O O Si O Si O Si O Si O O O O O Si O Si Si Si O O Si Si O O O O O O Si O O O O O Si O Si Si O Si O O O O Hf O Hf Hf Hf O O O O O O Hf Hf Hf O O O Hf Hf Hf O O O O O Hf O O O O Hf Hf O O Hf O Hf O O O Hf Hf O O O Hf Hf O O Hf O Hf Hf O Hf O Hf O O O O O O O O O O O O O Ag O Ba Ba O Ba O Ag O Ba Ba O Ba O", "tags": "000111010100000011001001000110110001111011011111100000000101101100010110222122122112112112122112112122221111222212121212121111222122111111112222111111111111111", "positions_angstrom": [[7.484, 8.54, 6.044], [7.099, 0.85, 6.033], [1.597, 6.34, 5.702], [5.26, 0.407, 12.035], [4.205, 6.474, 10.275], [7.72, 8.232, 10.276], [4.735, 9.194, 8.711], [3.676, 7.717, 11.147], [6.748, 2.186, 5.166], [7.783, 1.223, 13.632], [2.865, 2.581, 6.169], [6.34, 3.605, 7.277], [8.898, 7.745, 6.091], [1.711, 3.65, 5.732], [1.023, 4.974, 6.344], [5.766, 0.5, 6.932], [0.52, 5.832, 12.848], [6.38, 4.908, 9.638], [5.43, 6.338, 5.808], [4.28, 2.982, 5.529], [7.198, 9.261, 13.07], [6.027, 9.98, 8.183], [9.657, 0.68, 7.863], [10.434, 8.054, 11.635], [5.428, 6.012, 7.423], [2.886, 7.628, 7.659], [1.308, 4.886, 7.946], [1.04, 5.42, 14.356], [1.293, 6.225, 10.284], [9.919, 5.189, 6.152], [6.816, 0.164, 9.411], [1.771, 3.979, 14.199], [6.574, 5.019, 8.06], [10.076, 2.051, 8.657], [5.82, 3.424, 5.736], [9.75, 2.601, 11.32], [5.542, 9.512, 12.87], [3.621, 2.436, 12.577], [1.008, 6.916, 11.74], [6.456, 7.503, 5.378], [1.537, 2.988, 9.976], [9.895, 4.6, 9.579], [7.07, 8.876, 7.592], [2.533, 7.355, 12.251], [8.431, -0.054, 12.939], [3.505, 1.336, 10.205], [4.977, 5.068, 10.548], [3.715, 1.027, 11.843], [8.06, 9.72, 9.983], [3.097, 2.569, 7.769], [2.08, 8.963, 5.573], [1.762, 10.338, 6.403], [2.645, 7.499, 6.054], [8.332, 1.097, 7.053], [2.472, 10.2, 7.847], [7.482, 9.965, 5.232], [10.321, 6.966, 8.102], [2.778, 8.686, 10.13], [4.007, 6.961, 5.365], [0.448, 5.73, 9.025], [2.715, 10.451, 12.451], [2.395, 1.121, 5.648], [9.356, 10.018, 8.958], [4.044, 3.889, 9.898], [0.201, 0.15, 6.732], [9.241, 6.435, 6.981], [7.943, 5.784, 7.672], [10.392, 3.059, 9.946], [3.154, 8.936, 8.581], [8.482, 0.099, 11.303], [3.035, 2.721, 9.414], [5.884, 4.93, 5.08], [5.472, 4.291, 21.216], [5.474, 7.791, 21.209], [8.0, 0.798, 21.41], [0.639, 7.799, 18.99], [7.997, 7.796, 21.407], [4.216, 0.791, 22.793], [7.972, 2.958, 17.84], [9.465, 4.294, 22.805], [2.746, 7.788, 21.4], [1.946, 7.531, 17.509], [7.18, 7.584, 17.172], [0.225, 0.804, 21.212], [4.241, 4.772, 15.75], [9.362, 4.536, 17.805], [4.217, 4.289, 22.798], [6.379, 4.37, 15.483], [8.876, 6.415, 16.313], [5.505, 2.543, 23.173], [7.974, 3.139, 15.842], [0.221, 4.291, 21.222], [9.466, 7.794, 22.794], [0.382, 4.081, 18.981], [2.795, 5.711, 16.959], [3.066, 2.537, 23.228], [9.403, 9.403, 19.002], [1.806, 4.064, 17.49], [0.257, 9.546, 23.156], [6.952, 1.153, 17.563], [1.634, 9.542, 21.689], [0.223, 7.79, 21.211], [2.75, 0.794, 21.402], [3.067, 9.539, 23.214], [9.453, 7.003, 18.285], [5.661, 0.944, 19.038], [5.37, 4.542, 19.131], [7.448, 5.893, 14.894], [8.316, 6.049, 23.226], [9.469, 0.795, 22.796], [5.476, 0.801, 21.214], [1.63, 2.541, 21.702], [4.1, 5.876, 18.452], [5.505, 9.542, 23.16], [3.989, 0.249, 18.186], [6.882, 6.044, 21.698], [2.785, 1.826, 17.767], [7.997, 4.294, 21.419], [1.216, 5.918, 19.575], [3.067, 6.044, 23.224], [7.716, 7.858, 18.98], [6.884, 9.546, 21.697], [2.076, 6.432, 15.072], [4.919, 9.446, 14.327], [0.032, 0.544, 19.145], [6.494, 4.38, 17.513], [4.214, 7.789, 22.788], [1.629, 6.038, 21.701], [8.318, 9.545, 23.225], [3.648, 3.195, 14.45], [0.256, 6.046, 23.172], [6.881, 2.545, 21.704], [4.355, 2.78, 18.677], [9.441, 8.081, 15.563], [1.496, 9.578, 19.604], [1.544, 2.356, 19.499], [6.746, 2.718, 19.602], [0.968, 0.774, 17.344], [6.824, 6.092, 19.625], [6.608, 9.564, 19.506], [8.318, 2.544, 23.232], [5.505, 6.043, 23.165], [0.257, 2.541, 23.175], [2.746, 4.29, 21.416], [5.563, 4.94, 12.005], [4.064, 8.359, 19.12], [9.92, 10.276, 13.493], [7.989, 6.743, 12.196], [2.419, 9.037, 14.624], [4.964, 8.332, 11.897], [10.015, 2.446, 14.4], [10.198, 5.24, 15.23], [10.41, 9.693, 16.394], [5.639, 3.108, 14.207], [0.654, 10.449, 11.05], [6.79, 2.594, 11.76], [9.532, 2.291, 18.964], [6.993, 9.778, 15.84], [3.166, 1.885, 15.804]]}, "run_times": ["melt and quench of 2 cells with the learned potential PET-MAD, 64 runs (159 atoms): 2,078 to 5,082 s each on 4 vCPUs (AMD EPYC, Intel Xeon).", "r²SCAN relaxation, 126 runs (159 atoms): 127 to 819 s each on 16 vCPUs (AMD EPYC, Intel Xeon).", "HSE06 single point, 4 runs (159 atoms): 568 to 1,014 s each on 16 vCPUs (AMD EPYC, Intel Xeon)."]}